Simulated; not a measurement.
{"formula": "Li3Fe2RhO6", "space_group": "C2/m", "property": "electric field gradients and quadrupole couplings", "method": {"name": "r²SCAN+U (U = 2.5 eV on Fe)", "program": "dft", "known_error": "In our tests on 74 crystals, none a known magnet or with a U, 83 quadrupole couplings lay typically 10% from the measured ones, but small ones can be far off, and in four salts with nearly degenerate d orbitals Fe's Mössbauer splittings were mostly 1.6 to 3 times too large."}, "notes": ["The gradients are for atoms at rest. Vzz is the tensor's principal value of largest size. A coupling is the size of eQVzz/h, for the isotope's tabulated quadrupole moment Q (Stone, IAEA, INDC(NDS)-0833, 2021). A site's number counts its element's sites in the structure's order.", "The gradients are those of the magnetic state, whose order, uneven filling of the orbitals or slight distortion can give a site a gradient or an asymmetry that the structure's symmetry forbids. Where it makes a site's atoms differ, the largest is given. An NQR line leaves out the hyperfine field of that order, which would split it.", "The remaining notes are on the crystal's structure and ground state.", "In our tests on oxides, the gap in r²SCAN with a U missed measured ones by 0.5 eV on average, and was about as often too wide as too narrow.", "r²SCAN+U can choose the wrong magnetic order, or give one to a crystal that really has none."], "structure": {"cell": {"a": 5.117, "b": 8.865, "c": 5.135, "beta": 109.34}, "sites": [["Li", "2a", 0, 0, 0], ["Li", "4g", 0, 0.3376, 0], ["Fe", "4h", 0, 0.167, 0.5], ["Rh", "2d", 0, 0.5, 0.5], ["O", "4i", 0.2409, 0, 0.7337], ["O", "8j", 0.2461, 0.3316, 0.7332]], "relaxed_in": "r²SCAN+U (U = 2.5 eV on Fe)", "starting_structure": "a guess, made by putting other elements into another crystal's structure, and relaxing or resizing it with learned potentials"}, "values": {"sites": {"Li1": {"Vzz_1e21_V_per_m2": 0.058, "asymmetry": 0.57, "Vzz_axis": "at 37° to its shortest bond (to O)", "isotope": "7Li", "quadrupole_coupling_size_MHz": 0.056, "highest_NQR_line_MHz": 0.03}, "Li2": {"Vzz_1e21_V_per_m2": 0.053, "asymmetry": 0.44, "Vzz_axis": "at 50° to its shortest bond (to O)", "isotope": "7Li", "quadrupole_coupling_size_MHz": 0.051, "highest_NQR_line_MHz": 0.026}, "Fe": {"Vzz_1e21_V_per_m2": -0.192, "asymmetry": 0.76}, "Rh": {"Vzz_1e21_V_per_m2": -2.55, "asymmetry": 0.05}, "O1": {"Vzz_1e21_V_per_m2": 5.82, "asymmetry": 0.11, "isotope": "17O", "quadrupole_coupling_size_MHz": 3.6, "highest_NQR_line_MHz": 1.08}, "O2": {"Vzz_1e21_V_per_m2": 5.86, "asymmetry": 0.12, "isotope": "17O", "quadrupole_coupling_size_MHz": 3.62, "highest_NQR_line_MHz": 1.08}}}, "ground_state": {"method": "r²SCAN+U", "program": "dft", "energy_above_hull_meV_per_atom": 3, "magnetic_order": "antiferromagnetic"}, "run_times": {"this_property": ["r²SCAN+U single point with electric field gradients (24 atoms, 225 k-points, spin-polarised): 42 s on 16 vCPUs (Intel Xeon)."]}}